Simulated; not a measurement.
{"formula": "GeAs4Se7", "space_group": "P-3m1", "property": "Seebeck coefficient against doping and temperature", "of": {"carriers": "holes"}, "method": {"name": "Boltzmann equation at a constant relaxation time, on r²SCAN's bands with spin–orbit coupling and without rVV10", "program": "The DFT code and BoltzTraP2 26.3.1", "known_error": "In our tests on 18 doped crystals with gaps under 1 eV in r²SCAN, it missed 76 measured coefficients by 24 μV/K in the median, and nine in ten by under 100. Our checks add no k-points between the lines that a note describes, so a value can occasionally be off by several times what they show, above all where many bands cross near an edge, as in a supercell."}, "notes": ["The undoped values hang on the gap, and the coefficient above all on the assumption that electrons and holes have the same relaxation time. At 300 K they hold only for a perfect crystal, since a real one's defects can outnumber so few carriers.", "Each mass is that of one parabolic band with as many holes and the same conductivity or Seebeck coefficient. Those are of the holes alone, and count the undoped crystal's own among them.", "The values without an axis are for grains of all orientations side by side.", "While one sign of carrier conducts, the coefficient depends on how the relaxation time changes with energy, and not on its length. The second set of values has scattering in proportion to the density of states, which in doped crystals missed measurements by more, nearly always falling short, and sometimes had the wrong sign.", "The highest power factor is sought among the dopings of 10¹⁷ to 10²¹ per cm³ that give the coefficient the carriers' own sign, and leave the Fermi level within 0.5 eV of the gap.", "Doping only moves the Fermi level in the static crystal's bands, which is crude at 10²¹ per cm³. Phonon drag and polarons are left out, and whether the crystal can be so doped or so heated isn't calculated."], "caution": "Some of these results are doubtful; see the notes after them.", "structure": {"cell": {"a": 3.799, "c": 21.958}, "sites": [["Ge", "1a", 0, 0, 0], ["As", "2d", "1/3", "2/3", 0.1562], ["As", "2d", "1/3", "2/3", 0.4207], ["Se", "1b", 0, 0, 0.5], ["Se", "2c", 0, 0, 0.2211], ["Se", "2d", "1/3", "2/3", 0.6451], ["Se", "2d", "1/3", "2/3", 0.9245]], "relaxed_in": "r²SCAN+rVV10", "starting_structure": "a calculated one from the Alexandria database"}, "values": {"net_doping_per_cm3": [1e+18, 1e+19, 1e+20, 1e+21], "seebeck_coefficient_microvolt_per_K": {"300 K": [608, 410, 215, 46], "600 K": [201, 460, 278, 91], "900 K": [-31, 159, 310, 133]}, "seebeck_coefficient_with_scattering_by_density_of_states_microvolt_per_K": {"300 K": [561, 364, 175, 36], "600 K": [-365, 223, 251, 86], "900 K": [-236, -227, 185, 114]}, "seebeck_coefficient_by_axis_microvolt_per_K": {"a": {"300 K": [614, 416, 220, 54], "600 K": [106, 463, 288, 104], "900 K": [-84, 106, 319, 147]}, "c": {"300 K": [597, 399, 204, 25], "600 K": [569, 454, 257, 57], "900 K": [308, 379, 286, 90]}}, "conductivity_over_relaxation_time_1e18_per_ohm_m_s": {"300 K": [0.053, 0.53, 5.0, 31], "600 K": [0.087, 0.37, 3.5, 26], "900 K": [0.63, 0.65, 2.9, 23]}, "conductivity_over_relaxation_time_by_axis_1e18_per_ohm_m_s": {"a": {"300 K": [0.051, 0.51, 4.9, 33], "600 K": [0.1, 0.39, 3.7, 28], "900 K": [0.82, 0.78, 3.1, 26]}, "c": {"300 K": [0.056, 0.56, 5.2, 27], "600 K": [0.053, 0.35, 3.3, 20], "900 K": [0.25, 0.38, 2.3, 16]}}, "undoped_seebeck_coefficient_microvolt_per_K": {"300 K": -188, "600 K": -73, "900 K": -53}, "undoped_seebeck_coefficient_with_scattering_by_density_of_states_microvolt_per_K": {"300 K": -768, "600 K": -367, "900 K": -235}, "undoped_seebeck_coefficient_by_axis_microvolt_per_K": {"a": {"300 K": -357, "600 K": -156, "900 K": -103}, "c": {"300 K": 911, "600 K": 519, "900 K": 292}}, "undoped_conductivity_over_relaxation_time_1e18_per_ohm_m_s": {"300 K": 0.0004, "600 K": 0.089, "900 K": 0.64}, "undoped_conductivity_over_relaxation_time_by_axis_1e18_per_ohm_m_s": {"a": {"300 K": 0.00052, "600 K": 0.12, "900 K": 0.84}, "c": {"300 K": 0.00016, "600 K": 0.033, "900 K": 0.24}}, "undoped_carriers_of_each_sign_per_cm3": {"300 K": 2500000000000000.0, "600 K": 8.3e+17, "900 K": 8e+18}, "fermi_level_below_the_valence_band_top_eV": {"300 K": [-0.12, -0.06, 0.0, 0.11], "600 K": [-0.28, -0.18, -0.06, 0.1], "900 K": [-0.34, -0.29, -0.14, 0.08]}, "conductivity_mass_in_electron_masses": {"300 K": [0.53, 0.53, 0.56, 0.92], "600 K": [0.76, 0.77, 0.79, 1.1], "900 K": [0.97, 0.97, 1.0, 1.2]}, "seebeck_mass_in_electron_masses": {"300 K": [2.4, 2.4, 2.4, 1.5], "600 K": [2.0, 2.0, 2.0, 1.6], "900 K": [1.9, 1.9, 1.9, 1.7]}, "highest_power_factor_over_relaxation_time_1e10_W_per_m_K2_s": {"300 K": 24, "600 K": 34, "900 K": 44}, "doping_at_that_power_factor_per_cm3": {"300 K": 2e+20, "600 K": 3e+20, "900 K": 5e+20}, "seebeck_coefficient_at_that_power_factor_microvolt_per_K": {"300 K": 177, "600 K": 188, "900 K": 183}, "gap_of_these_bands_eV": 0.47}, "ground_state": {"method": "r²SCAN+rVV10", "program": "dft", "energy_above_hull_meV_per_atom": 59, "magnetic_order": "none"}, "notes_on_the_results": {"notes": ["The undoped crystal's own electrons and holes change the coefficient by 10 μV/K or more up to 10¹⁹ per cm³ at 600 K and up to 10²⁰ at 900 K, and the second set's often at heavier doping and lower temperature too. Those values, of which some even have their sign reversed, hang on the gap, and on giving electrons and holes the same relaxation time. r²SCAN usually makes a gap too narrow. HSE06 gives these bands a gap of 0.66 eV.", "The bands have a gap of 0.47 eV, against a gap of 0.54 eV without spin–orbit coupling.", "The sums count the calculated bands' states within 1.2 eV of the band edges, with BoltzTraP2's limit on the Fermi function's argument (fd._FD_XMAX) set to 60. For the second set, our script finds the mean squared velocity at each energy in bins of 0.005 meV, on up to eight randomly shifted k-meshes.", "BoltzTraP2 interpolated the bands from 753 k-points that symmetry leaves distinct, and misses further points near the edges by about 3 meV. The crystal's lattice planes lie up to 22.0 Å apart, so each k-point near a band edge was put on a line of 16 across the zone, at right angles to those planes. As a check, the sums were repeated with lines of half as many, and with a Fourier series that is smoother from one line to the next, each time with other random shifts. That changes the given tables of Seebeck coefficients and conductivities by 4% or less, with a coefficient's size taken as at least 86 μV/K and at most 500.", "The remaining notes are on the crystal's structure and ground state.", "At its size, the gap in r²SCAN+rVV10 is typically 20 to 40% too narrow, by our tests, and can be under half the real one."]}, "run_times": {"this_property": ["r²SCAN single point, 2 runs (12 atoms): 8 s (36 k-points) and 18 s (200 k-points) on 4 vCPUs (Intel Xeon).", "r²SCAN single point with band energies, 2 runs (12 atoms, 144 k-points): 16 s (bands at 60 k-points) and 30 s (bands at 15 k-points) on 4 vCPUs.", "r²SCAN+SOC single point with band energies, 5 runs (12 atoms, 144 k-points): from 34 s (bands at 114 k-points) to 4.7 min (bands at 187 k-points) on 16 vCPUs, summing to 13 min.", "r²SCAN+SOC single point with band energies (12 atoms, 144 k-points, bands at 88 k-points): 4 s on one H100 GPU.", "BoltzTraP2, band interpolation and Boltzmann transport, 3 runs (12 atoms, 13 bands): from 20 s (381 irreducible k-points) to 67 s (753 irreducible k-points) on 4 vCPUs (Intel Xeon), summing to 2.4 min.", "Together these used 3.6 vCPU-hours and 4 s of an H100."]}}